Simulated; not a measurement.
{"formula": "In2SnGeBr6", "space_group": "P4mm", "property": "electric field gradients and quadrupole couplings", "method": {"name": "r²SCAN+rVV10", "program": "dft", "known_error": "In our tests on 74 crystals, 83 quadrupole couplings of various elements lay typically 10% from the measured ones, and within 25% four times in five, though small ones can be far off."}, "notes": ["The gradients are for atoms at rest. Vzz is the tensor's principal value of largest size. A coupling is the size of eQVzz/h, for the isotope's tabulated quadrupole moment Q (Stone, IAEA, INDC(NDS)-0833, 2021). A site's number counts its element's sites in the structure's order.", "Spin–orbit coupling is left out, which can move the gradients at and beside In and Sn. In our tests it moved some heavy elements' by next to nothing, and Bi's in Bi₂Se₃ by over half.", "The remaining notes are on the crystal's structure and ground state.", "With spin–orbit coupling a gap in r²SCAN+rVV10 is usually too narrow, so it needn't be nearer the real one than the gap without."], "caution": "Some of these results are doubtful; see the notes after them.", "values": {"sites": {"In": {"Vzz_1e21_V_per_m2": 0.27, "asymmetry": 0.92, "isotope": "115In", "quadrupole_coupling_size_MHz": 5.07, "highest_NQR_line_MHz": 0.784}, "Sn": {"Vzz_1e21_V_per_m2": -3.88, "asymmetry": 0.0}, "Ge": {"Vzz_1e21_V_per_m2": -6.62, "asymmetry": 0.0, "isotope": "73Ge", "quadrupole_coupling_size_MHz": 31.4, "highest_NQR_line_MHz": 5.23}, "Br1": {"Vzz_1e21_V_per_m2": 24.5, "asymmetry": 0.0, "Vzz_axis": "along c (towards a neighbouring Sn)", "isotope": "79Br", "quadrupole_coupling_size_MHz": 183, "highest_NQR_line_MHz": 91.3}, "Br2": {"Vzz_1e21_V_per_m2": 32.0, "asymmetry": 0.0, "Vzz_axis": "along c (towards a neighbouring Ge)", "isotope": "79Br", "quadrupole_coupling_size_MHz": 239, "highest_NQR_line_MHz": 119}, "Br3": {"Vzz_1e21_V_per_m2": 20.1, "asymmetry": 0.44, "Vzz_axis": "at right angles to c (along its bonds to Ge and Sn)", "isotope": "79Br", "quadrupole_coupling_size_MHz": 150, "highest_NQR_line_MHz": 77.3}}}, "structure": {"cell": {"a": 7.932, "c": 5.719}, "sites": [["In", "2c", 0.5, 0, 0], ["Sn", "1a", 0, 0, 0.3606], ["Ge", "1b", 0.5, 0.5, 0.3712], ["Br", "1a", 0, 0, 0.8481], ["Br", "1b", 0.5, 0.5, 0.8037], ["Br", "4d", 0.2563, 0.2563, 0.3129]], "relaxed_in": "r²SCAN+rVV10", "starting_structure": "a calculated one from the Alexandria database"}, "ground_state": {"method": "r²SCAN+rVV10", "program": "dft", "energy_above_hull_meV_per_atom": 159, "magnetic_order": "none"}, "notes_on_the_results": {"notes": ["By Löwdin's projections, Br1's p orbital along the axis of Vzz holds 1.61 electrons, and the two across it 1.90 each on average; Br2's p orbital along the axis of Vzz holds 1.54 electrons, and the two across it 1.89 each on average; Br3's p orbital along the axis of Vzz holds 1.62 electrons, and the two across it 1.85 each on average. These counts move charge from anions to cations, so they compare only between sites with like neighbours, and to about 0.03 electron. In our tests such counts followed large changes of a gradient, but not always those of about 10%.", "Where the asymmetry is near 1, Vzz's sign and axis say little.", "The remaining notes are on the crystal's structure and ground state.", "The crystal's strongest bonds, judged by their lengths, formed layers before its relaxation, and now form a three-dimensional network.", "At its size, the gap in r²SCAN+rVV10 is typically 20 to 40% too narrow, by our tests, and can be under half the real one."]}, "run_times": {"this_property": ["r²SCAN+rVV10 single point with electric field gradients (10 atoms, 175 k-points): 30 s on 4 vCPUs (Intel Xeon).", "r²SCAN+rVV10 single point (10 atoms, 175 k-points): 54 s on 4 vCPUs (Intel Xeon).", "Together these used 5.6 vCPU-minutes."]}}